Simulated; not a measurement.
{"fragment": "AlH2(N(CH3)3)", "formula": "AlC3H11N", "face": "Pt(111)", "about": "Part of a network of reactions for the thermal atomic layer deposition of Pt on itself. The slab was cut from the crystal at rev-vdW-DF2's lattice (a = 3.954 Å), and is 6.8 Å thick, with its lowest 50% of atoms held. In rev-vdW-DF2's tests of this slab with Cl, CO and an adatom, a finer k-mesh than the energies' moved an energy of adsorption by up to 0.02 eV (1.5%), a wider cell (where the site was the same) by 0.03 eV (1.7%), and more held layers by 0.04 eV (2.7%), where the percentages are of those energies' mean size.", "method": "Plane-wave PAW DFT. rev-vdW-DF2 made the structures and vibrations, from starts that learned potentials proposed, and r²SCAN+rVV10, optB88-vdW and RPBE are single points on those structures. optB88-vdW is close kin to rev-vdW-DF2, so their agreement shows little, and RPBE has no dispersion, so it binds large fragments too weakly. A star marks what is adsorbed. Each fragment is alone in its cell on a clean face, where a film that grows is crowded and rough. Energies are electronic, with no zero-point energy unless they say so. The slab is Pt76, with its lowest 38 atoms held, in a cell of 1.29 nm² by 27.5 Å, with a dipole correction. Its k-mesh is 2×2 shifted for structures and 3×3 shifted for energies, which are extrapolated from a Gaussian smearing of 0.2 eV. Each energy had a search for lower electronic states. rev-vdW-DF2's also tested for a magnet, and the other methods have spin only where it found one. Free molecules and solids were relaxed in rev-vdW-DF2 too, in cells and meshes of their own, and each method has one cutoff for them and the slab. Atoms count as bonded within 1.22 times the sum of their covalent radii plus 0.1 Å, and hollows of different stacking aren't told apart. Wavenumbers are with the slab held still, so by the reduced mass the stretch of a bond to one of its atoms is too low, by up to about half where that atom is much the lighter.", "search": "The learned potential PET-MAD relaxed 112 starts, which were made by docking it at random sites. It then tried 96 changes to the lowest. Another learned potential relaxed 144 more starts. DFT relaxed 5 of the proposed structures.", "known_errors": ["Against 9 binding energies of H, O and small molecules on Ru, Rh and Ir, derived from measurements, the mean absolute error was 0.33 eV (29% of the mean size) in rev-vdW-DF2, 0.49 (43%) in r²SCAN+rVV10, 0.33 (29%) in optB88-vdW and 0.29 (25%) in RPBE. In rev-vdW-DF2, all of them were too strong. RPBE's error is mostly that of NH₃ and two alkanes, which it binds too weakly or not at all. In rev-vdW-DF2, 7 differences between them of over 0.2 eV (0.61 on average) were 25% off, and 100% had the right sign. So rev-vdW-DF2 missed our pass mark (0.2 eV and 25%, with differences under 50% off and 85% right in sign). Trends between faces are barely tested. No measured case had a halogen, a precursor or a large ligand, or was on Mo or a compound.", "In all 26 whole reactions that were checked against tabulated enthalpies (of metal halides, carbonyls and RuO₄), all four methods put the way from the gaseous precursor to the film too far uphill, by a mean 1.6 to 1.9 eV a molecule (47% to 57% of the mean size). Their spread doesn't show this error, and how it's shared among the steps is unknown.", "A random 75 early fragments were searched again, about three times as hard and from another seed. In rev-vdW-DF2 that found a state over 0.1 eV lower (3% of a mean formation energy) in 6 of them, by at most 0.8 eV. The larger ones among them had had about 50 to 65 starts on PET-MAD, where later ones have 112."], "first_starts_that_became_something_else_on_PET-MAD": {"Al(N(CH3)3)* + 2 H*": 82, "AlH(N(CH3)3)* + H*": 23}, "formation_energy_eV": {"reaction": "Al(solid) + 3 CH4(g) + NH3(g) → AlH2(N(CH3)3)* + 2 H2(g)", "rev-vdW-DF2": 2.27, "r²SCAN+rVV10": 2.57, "optB88-vdW": 2.0, "RPBE": 3.91, "range": "1.91 eV, 71% of their mean size (0.57 eV without RPBE)", "signs": "agree"}, "in_rev-vdW-DF2": {"bonded": "no bond to the slab", "bonds_to_the_slab_Å": "none, and the nearest contact is 2.13 Å", "own_bonds_Å": {"Al1–N6": 1.92, "C2–N6": 1.5, "N6–C7": 1.5, "Al1–C11": 2.5, "N6–C11": 1.5, "Al1–H15": 1.57, "Al1–H16": 1.57}, "bader_charge_e": 0.75, "bader_charges_e": {"Al1": 2.2, "C2": 0.25, "N6": -1.23, "C7": 0.25, "C11": 0.13}, "work_function_eV": {"clean": 5.95, "with_it": 3.53}, "largest_move_of_a_slab_atom_Å": 0.01, "wavenumbers_cm-1": "26 29 39 66 68 88 183 201 217 226 273 273 324 385 388 503 513 569 723 782 948 952 1024 1032 1071 1190 1211 1223 1316 1375 1384 1400 1414 1417 1423 1434 1444 1932 1965 2423 2818 2824 2932 2993 2995 3010 3048 3050", "structure_Å": "Al1 0.00 0.00 5.68; C2 1.78 0.75 3.52; H3 2.29 -0.19 3.78; H4 1.85 0.90 2.42; H5 2.24 1.60 4.04; N6 0.34 0.65 3.91; C7 -0.39 1.90 3.53; H8 -1.45 1.82 3.82; H9 0.07 2.76 4.03; H10 -0.34 2.04 2.43; C11 -0.30 -0.54 3.26; H12 0.24 -1.47 3.53; H13 -1.37 -0.60 3.52; H14 -0.25 -0.46 2.13; H15 -1.38 0.46 6.28; H16 1.17 -0.88 6.26"}, "doubts": ["Some of these results are doubtful; see the notes after them."], "notes_on_the_results": {"doubts": ["It has a pose 3.83 eV lower in rev-vdW-DF2 that counts as broken, though its Al–H distance is only 2.25 Å, so its energy depends on where a bond is taken to end.", "In DFT 1 of its 5 starts didn't stay whole, and the lowest of those became Al(N(CH3)3)* + 2 H*, so this minimum may be a high and short-lived one, whose energy is no guide to how strongly the face binds it."]}, "run_times": ["a search for a fragment's poses with the learned potential PET-MAD (92 atoms): 679 s on 16 vCPUs (Intel Xeon).", "relaxations with a learned potential, and not DFT (92 atoms): 23 s on one shared H100.", "rev-vdW-DF2 relaxation of a slab, 6 runs (76 to 92 atoms): 85 to 860 s each on 16 vCPUs (AMD EPYC, Intel Xeon).", "rev-vdW-DF2 single point on a slab, with a search for lower electronic states, 3 runs (76 to 92 atoms): 122 to 1,345 s each on 16 vCPUs (AMD EPYC, Intel Xeon).", "r²SCAN+rVV10 single point on a slab, with a search for lower electronic states, 2 runs (76 to 92 atoms): 320 to 477 s each on 16 vCPUs (AMD EPYC).", "optB88-vdW single point on a slab, with a search for lower electronic states, 2 runs (76 to 92 atoms): 217 to 224 s each on 16 vCPUs (Intel Xeon).", "RPBE single point on a slab, with a search for lower electronic states, 2 runs (76 to 92 atoms): 178 to 195 s each on 16 vCPUs (Intel Xeon).", "rev-vdW-DF2 force constants of an adsorbate by finite differences in the DFT code, 3 runs (92 atoms): 749 to 1,957 s each on 16 vCPUs (AMD EPYC, Intel Xeon)."]}